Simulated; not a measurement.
{"formula": "Li2CrSnF6", "space_group": "P1", "property": "magnetic ground state among collinear orders", "method": {"name": "r²SCAN+U (U = 1 eV on Cr)", "program": "dft", "known_error": "On oxides and halides with a U in our tests, it told rightly whether a magnet has a net moment or is an antiferromagnet in 158 of 184, missed measured ordered moments by 0.3 μB on average, and gave an order to 10 of 11 that really have none. Its competing phases and elements may have used any of our builds. Put on one zero, their energies agreed within 0.13 meV per atom in nine of ten, but about one magnetic run in fifty ended in another state."}, "notes": ["The moments are spins alone, and a site's is that within a sphere whose radius is about 0.4 of its atom's shortest bond.", "The values with spin–orbit coupling rest on a further run, with no atom moved and the spins started along c. All the others leave it out.", "In our tests on five chlorides and bromides, the gap in r²SCAN with a U was up to 1.5 eV too narrow. We have tested no fluoride, whose gap may be several eV too narrow."], "caution": "Some of these results are doubtful; see the notes after them.", "values": {"magnetic_order": "antiferromagnetic", "kind_of_order_is_decided_in_this_method": true, "net_moment_μB_per_formula_unit": 0.0, "site_moments_μB": {"Cr": [3.05, -3.05]}, "with_spin_orbit": {"sizes_of_spin_moments_μB": {"Cr": 3.05}}, "without_it_on_the_same_k_points": {"sizes_of_spin_moments_μB": {"Cr": 3.05}}, "list_of_orders": [{"order": "the ground state's order (spins opposed in none of the Cr–Cr pairs at 5.30 Å, none at 5.36 Å and all at 5.51 Å)", "energy_meV_per_magnetic_atom": -0.5}, {"order": "spins opposed in all of the Cr–Cr pairs at 5.30 Å, none at 5.36 Å and none at 5.51 Å", "energy_meV_per_magnetic_atom": -0.1}, {"order": "spins opposed in none of the Cr–Cr pairs at 5.30 Å, all at 5.36 Å and none at 5.51 Å", "energy_meV_per_magnetic_atom": 0.0}, {"order": "parallel spins", "energy_meV_per_magnetic_atom": 0}]}, "structure": {"cell": {"a": 5.295, "b": 5.508, "c": 5.358, "alpha": 113.29, "beta": 90.14, "gamma": 112.15}, "sites": [["Li", "1a", 0, 0, 0], ["Li", "1a", 0.5379, 0.0152, 0.5027], ["Cr", "1a", 0.8305, 0.5947, 0.3717], ["Sn", "1a", 0.2965, 0.5758, 0.8244], ["F", "1a", 0.0192, 0.3761, 0.1204], ["F", "1a", 0.2306, -0.1118, 0.6948], ["F", "1a", 0.2927, 0.9248, 0.1793], ["F", "1a", 0.702, 0.8449, 0.6695], ["F", "1a", 0.7326, 0.779, 0.1562], ["F", "1a", 0.819, 0.3851, 0.6032]], "relaxed_in": "r²SCAN+U (U = 1 eV on Cr)", "starting_structure": "a calculated one from the Alexandria database"}, "ground_state": {"method": "r²SCAN+U", "program": "dft", "energy_above_hull_meV_per_atom": 119}, "notes_on_the_results": {"notes": ["By their coarse meshes of k-points, the list's energies can be several meV off.", "The lowest orders that were compared lie within 1 meV per magnetic atom of each other, so in this method the crystal would order only below about 10 K, if at all, unless other pairs of spins couple more strongly.", "The crystal's relaxation moved far from the starting structure.", "Spins are parallel out to 5.36 Å, and opposed in all of the Cr–Cr pairs at 5.51 Å and in all at 5.98 Å. The spins form alternating (010) layers, 4.6 Å apart.", "This is the lowest state found from 12 collinear starts. The list's distances and energies, per Cr, are from rougher runs with fewer k-points, on the structure relaxed from parallel spins. With the full k-points, and relaxed only where that promised a gain, this state lies 0.5 meV per Cr below parallel spins. Relaxing this order promised next to no gain, so its structure is the one to which the parallel start relaxed. The list leaves out further states, from +0.1 up.", "The electrons with a U may settle in several states, and this is the lowest that a search found in this cell."]}}